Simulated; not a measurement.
{"material": "amorphous AlSmO₃ on Si", "family": "amorphous insulators on silicon, germanium and other cubic channels", "design": {"channel": "Si", "host": "Al", "guest": "Sm", "share": 0.5, "nitrogen": 0}, "what": "one cell of amorphous AlSmO₃", "formula": "Al21Sm21O63", "method": "Quenched from the melt with the learned potential PET-MAD, which also gave the vibrations, and relaxed with its cell in r²SCAN (our DFT code). The gap with vibrations is from one snapshot, so its difference from the gap at rest is noisy. A gap is at Γ. It passes over one filled level for every 20 anions, and up to as many empty ones that are spread over fewer than ten atoms. The optical permittivity is from r²SCAN in VASP.", "check_against_measurements": {"summary": "This method failed its check, against internal photoemission from one group on 12 channels and photoemission from seven groups on silicon. Between channels, a change in the insulator's conduction edge over the channel's valence edge was 0.68 eV off (root mean square), where 0.5 was allowed and predicting no change gives 0.70. A change of insulator was 0.69 eV off for electrons, against 0.64, and 0.87 for holes, against 0.92. Without silica, both were about twice as far off as predicting no change. Against internal photoemission, the conduction edges of insulators other than silica lay 0.5 eV too low on silicon, on average, and 0.5 eV too high on germanium. Barriers for holes were 0.7 eV too high on average, and Al₂O₃'s and HfO₂'s on silicon 0.9 to 2.3 eV too high. Nine of the alloy channels weren't compared, SiGe among them. The channel's gap, which the barrier for electrons subtracts, is unchecked, as are the density, the permittivity and the bonds.", "properties": {}}, "known_limit": "Where our DFT code holds a lanthanide's 4f shell in the core, it uses pslibrary's PAW files with an added f projector. That projector was set by agreement with VASP, so a repeat in VASP isn't wholly independent.", "caveats": ["The learned potential treated Sm as Y. DFT has Sm with its 4f shell in the core, so the edges leave out any 4f levels.", "By our own rule, a cell is partly crystallised if its cations' strongest Bragg peak is over half a perfect crystal's. Glassy ones have 0.15 to 0.4 of it, and some lie between.", "The hybrid's gaps of these glasses can miss those of real films by about 2 eV either way. Silica's is 9.9 eV against a measured 8.9 (Afanas'ev and Stesmans, 2000)."], "quench_ps": 14.1, "partly_crystallised": false, "density_g_cm3": 5.502, "optical_permittivity_zz": 3.366, "gap_ev": {"r2scan": 4.415, "hse06": 5.423, "dielectric_dependent_pbe0": 6.601, "dielectric_dependent_pbe0_with_vibrations": 6.3}, "cations": {"Al": {"anions_around": 4.286, "median_bond_angstrom": 1.781}, "Sm": {"anions_around": 6.81, "median_bond_angstrom": 2.402}}, "largest_force_left_ev_angstrom": 0.012, "structure_from_learned_potential": {"lattice_angstrom": [[11.099, 0.0, 0.0], [0.0, 11.099, 0.0], [0.0, 0.0, 11.099]], "sites_fractional": [["O", 0.8246, 0.9229, 0.6468], ["O", 0.6549, 0.6507, 0.6215], ["O", 0.1221, 0.279, 0.573], ["O", 0.1742, 0.3844, 0.0168], ["O", 0.6964, 0.0199, 0.2341], ["O", 0.5073, 0.5924, 0.9272], ["Sm", 0.6397, 0.6029, 0.0622], ["Sm", 0.4215, 0.1323, 0.4723], ["Sm", 0.4029, 0.1897, 0.7509], ["O", 0.2514, 0.5255, 0.2716], ["Al", 0.7207, 0.493, 0.5984], ["O", 0.9417, 0.1475, 0.6657], ["O", 0.6218, 0.8299, 0.0605], ["Sm", 0.9569, 0.2071, 0.4456], ["Sm", 0.2756, 0.1033, 0.1955], ["O", 0.2653, 0.627, 0.9736], ["Al", 0.7593, 0.9549, 0.3694], ["Sm", 0.2172, 0.3704, 0.3837], ["O", 0.7011, 0.1898, 0.0621], ["O", 0.3901, 0.882, 0.0644], ["Al", 0.6448, 0.3573, 0.8319], ["Al", 0.2739, 0.7762, 0.0338], ["Al", 0.1809, 0.0047, 0.8937], ["O", 0.0194, 0.409, 0.3947], ["O", 0.1235, 0.0765, 0.0231], ["O", 0.2132, 0.7431, 0.1756], ["Al", 0.5566, 0.1756, 0.0019], ["O", 0.3671, 0.4707, 0.74], ["O", 0.5753, 0.033, 0.9388], ["O", 0.5137, 0.2843, 0.8903], ["Al", 0.8848, 0.195, 0.8069], ["O", 0.1037, 0.4692, 0.7658], ["O", 0.979, 0.6389, 0.2655], ["O", 0.5071, 0.0349, 0.6498], ["Sm", 0.7587, 0.9894, 0.0292], ["O", 0.7083, 0.4387, 0.9482], ["Al", 0.9406, 0.9658, 0.75], ["O", 0.2807, 0.0834, 0.6065], ["O", 0.6421, 0.8506, 0.3988], ["Al", 0.2998, 0.6755, 0.2899], ["O", 0.295, 0.7281, 0.6829], ["O", 0.7894, 0.0883, 0.4483], ["O", 0.7264, 0.6295, 0.2555], ["Sm", 0.8658, 0.4626, 0.2917], ["Al", 0.8521, 0.7039, 0.3287], ["Al", 0.7495, 0.1755, 0.2128], ["Al", 0.5103, 0.8896, 0.9584], ["O", 0.9533, 0.8123, 0.8102], ["O", 0.0209, 0.6357, 0.9588], ["O", 0.4549, 0.708, 0.2843], ["Sm", 0.5204, 0.889, 0.2357], ["O", 0.0693, 0.0393, 0.4899], ["Al", 0.4693, 0.4405, 0.5932], ["Sm", 0.0872, 0.8724, 0.3917], ["O", 0.1894, 0.8478, 0.918], ["O", 0.3889, 0.0069, 0.3235], ["O", 0.381, 0.2674, 0.3242], ["O", 0.4461, 0.1907, 0.1121], ["O", 0.8656, 0.0479, 0.8661], ["O", 0.8438, 0.5173, 0.7039], ["O", 0.4867, 0.827, 0.8176], ["O", 0.0357, 0.6832, 0.617], ["Sm", 0.7042, 0.0841, 0.633], ["Al", 0.2359, 0.3878, 0.6654], ["O", 0.2298, 0.2731, 0.7886], ["O", 0.2046, 0.5023, 0.5489], ["O", 0.789, 0.6689, 0.9476], ["O", 0.3278, 0.0435, 0.854], ["Sm", 0.011, 0.2592, 0.1138], ["O", 0.9029, 0.09, 0.1336], ["Al", 0.277, 0.6437, 0.5489], ["Sm", 0.5915, 0.6562, 0.421], ["O", 0.7375, 0.2414, 0.7744], ["Sm", 0.0005, 0.4927, 0.5736], ["O", 0.8293, 0.6149, 0.4668], ["O", 0.2419, 0.7388, 0.4276], ["O", 0.8685, 0.2646, 0.2705], ["Sm", 0.3757, 0.4594, 0.9702], ["Sm", 0.3554, 0.9189, 0.7037], ["O", 0.9747, 0.2919, 0.8949], ["O", 0.5907, 0.2121, 0.5309], ["Al", 0.1213, 0.1169, 0.623], ["O", 0.6353, 0.2781, 0.2864], ["Sm", 0.1098, 0.5677, 0.1268], ["O", 0.4946, 0.4426, 0.1311], ["O", 0.8014, 0.3668, 0.5043], ["O", 0.9295, 0.8694, 0.0597], ["O", 0.8852, 0.856, 0.3582], ["O", 0.429, 0.5916, 0.5392], ["Al", 0.0207, 0.9858, 0.115], ["Al", 0.9185, 0.7556, 0.9554], ["Sm", 0.1337, 0.6839, 0.8], ["Al", 0.1226, 0.3502, 0.8722], ["O", 0.1378, 0.2289, 0.2612], ["Al", 0.4896, 0.3097, 0.2149], ["Sm", 0.8847, 0.4926, 0.9073], ["O", 0.367, 0.3174, 0.5746], ["O", 0.1007, 0.0086, 0.7528], ["O", 0.5987, 0.4344, 0.6987], ["Sm", 0.8413, 0.7291, 0.6482], ["Al", 0.6636, 0.3124, 0.4405], ["O", 0.5947, 0.454, 0.4747], ["Sm", 0.4907, 0.6457, 0.7469], ["O", 0.1204, 0.9679, 0.2332], ["O", 0.9416, 0.4443, 0.1082]]}, "structure_after_r2scan": {"lattice_angstrom": [[11.482, -0.198, -0.035], [-0.198, 11.231, 0.099], [-0.035, 0.099, 11.08]], "sites_fractional": [["O", 0.8188, 0.9278, 0.6539], ["O", 0.6574, 0.6475, 0.617], ["O", 0.1265, 0.275, 0.5776], ["O", 0.1658, 0.3898, 0.0179], ["O", 0.6983, 0.0157, 0.2418], ["O", 0.5026, 0.5971, 0.9321], ["Sm", 0.6503, 0.6151, 0.0525], ["Sm", 0.424, 0.1282, 0.4715], ["Sm", 0.4058, 0.2029, 0.7496], ["O", 0.2512, 0.53, 0.266], ["Al", 0.7222, 0.4963, 0.5924], ["O", 0.9231, 0.1494, 0.6656], ["O", 0.6287, 0.8278, 0.0561], ["Sm", 0.9488, 0.1983, 0.4542], ["Sm", 0.269, 0.0982, 0.196], ["O", 0.2642, 0.6298, 0.9602], ["Al", 0.7511, 0.9506, 0.3824], ["Sm", 0.2189, 0.3672, 0.3825], ["O", 0.7035, 0.188, 0.0725], ["O", 0.4019, 0.8742, 0.0502], ["Al", 0.6468, 0.3614, 0.8323], ["Al", 0.2831, 0.7759, 0.0189], ["Al", 0.1816, 0.0101, 0.8931], ["O", 0.0165, 0.4028, 0.3902], ["O", 0.1281, 0.0609, 0.0292], ["O", 0.2228, 0.7469, 0.1618], ["Al", 0.5655, 0.1707, 0.004], ["O", 0.375, 0.4615, 0.7359], ["O", 0.5843, 0.0331, 0.9366], ["O", 0.5247, 0.2816, 0.8956], ["Al", 0.8829, 0.1998, 0.8081], ["O", 0.1023, 0.4718, 0.7638], ["O", 0.9812, 0.648, 0.2804], ["O", 0.4998, 0.0368, 0.6561], ["Sm", 0.7692, 0.9871, 0.0356], ["O", 0.7065, 0.451, 0.9433], ["Al", 0.9401, 0.9833, 0.7434], ["O", 0.2819, 0.0829, 0.6043], ["O", 0.6297, 0.8535, 0.4076], ["Al", 0.3006, 0.6799, 0.2809], ["O", 0.3034, 0.7228, 0.6733], ["O", 0.7719, 0.0866, 0.4569], ["O", 0.7315, 0.6355, 0.2521], ["Sm", 0.8569, 0.4576, 0.2939], ["Al", 0.8519, 0.7016, 0.3342], ["Al", 0.7306, 0.1737, 0.2281], ["Al", 0.5239, 0.8874, 0.9541], ["O", 0.9685, 0.8294, 0.8014], ["O", 0.0184, 0.6437, 0.9518], ["O", 0.4519, 0.7087, 0.2769], ["Sm", 0.5167, 0.8952, 0.2328], ["O", 0.062, 0.0321, 0.5059], ["Al", 0.4721, 0.438, 0.5904], ["Sm", 0.0794, 0.8537, 0.4128], ["O", 0.2078, 0.8534, 0.8984], ["O", 0.3844, 0.0005, 0.3238], ["O", 0.3729, 0.2595, 0.3143], ["O", 0.4587, 0.1752, 0.1155], ["O", 0.8648, 0.0524, 0.8655], ["O", 0.8434, 0.5153, 0.6979], ["O", 0.4976, 0.8292, 0.8133], ["O", 0.032, 0.6982, 0.5983], ["Sm", 0.6959, 0.083, 0.6529], ["Al", 0.2376, 0.3892, 0.6636], ["O", 0.2311, 0.2842, 0.7946], ["O", 0.2049, 0.5056, 0.5515], ["O", 0.7946, 0.6833, 0.9165], ["O", 0.324, 0.0585, 0.8588], ["Sm", 0.0032, 0.2556, 0.1183], ["O", 0.9165, 0.0757, 0.142], ["Al", 0.2889, 0.6396, 0.5404], ["Sm", 0.5904, 0.6538, 0.4112], ["O", 0.7428, 0.2522, 0.7866], ["Sm", 0.9995, 0.5005, 0.5662], ["O", 0.8235, 0.6053, 0.4673], ["O", 0.2467, 0.732, 0.4206], ["O", 0.8557, 0.2557, 0.2717], ["Sm", 0.3722, 0.4573, 0.9744], ["Sm", 0.353, 0.9189, 0.7161], ["O", 0.9774, 0.2918, 0.8932], ["O", 0.584, 0.2204, 0.5519], ["Al", 0.1342, 0.1171, 0.6205], ["O", 0.6221, 0.2651, 0.3003], ["Sm", 0.105, 0.573, 0.1267], ["O", 0.494, 0.4316, 0.1343], ["O", 0.7951, 0.3654, 0.5022], ["O", 0.9363, 0.8621, 0.0577], ["O", 0.8704, 0.8511, 0.377], ["O", 0.4314, 0.5847, 0.5321], ["Al", 0.0257, 0.9739, 0.1234], ["Al", 0.9251, 0.7639, 0.9408], ["Sm", 0.1365, 0.6865, 0.7893], ["Al", 0.1211, 0.3537, 0.8715], ["O", 0.1332, 0.2221, 0.2646], ["Al", 0.4877, 0.2981, 0.2145], ["Sm", 0.8875, 0.4913, 0.9017], ["O", 0.362, 0.323, 0.5635], ["O", 0.0965, 0.033, 0.7589], ["O", 0.5997, 0.4343, 0.6972], ["Sm", 0.8388, 0.7346, 0.6527], ["Al", 0.6578, 0.3102, 0.4512], ["O", 0.5947, 0.4506, 0.4735], ["Sm", 0.4957, 0.6454, 0.7421], ["O", 0.1164, 0.9544, 0.2468], ["O", 0.9353, 0.4476, 0.1087]]}, "run_times": ["r²SCAN and HSE06 on the channel's crystal in our DFT code (8 atoms): 26 s on 16 vCPUs (Intel Xeon).", "melt, quench and vibrations of the glass with PET-MAD, 6 runs (105 atoms): 2,243 to 2,611 s each on 4 vCPUs (AMD EPYC).", "r²SCAN relaxation of the glass in our DFT code, 6 runs (105 atoms): 200 to 678 s each on 16 vCPUs (AMD EPYC, Intel Xeon).", "levels of the glass in our DFT code, once with HSE06 and twice with dielectric-dependent PBE0, 6 runs (105 atoms): 163 to 250 s each on 16 vCPUs (AMD EPYC).", "melt and quench of the insulator on the channel with PET-MAD, 10 runs (224 atoms): 530 to 1,203 s each on 16 vCPUs (AMD EPYC, Intel Xeon).", "r²SCAN relaxation of the stack in our DFT code, 10 runs (224 atoms): 123 to 314 s each on 16 vCPUs (AMD EPYC, Intel Xeon)."]}